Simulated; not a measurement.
{"formula": "TlPb2MnCl8", "space_group": "P2/m", "property": "orbital make-up of the electronic states", "method": {"name": "r²SCAN+U+rVV10 (U = 1.7 eV on Mn), with Löwdin's projections of the states", "program": "our DFT code", "known_error": "In our tests on eleven compounds of Cr to Ni, VASP's U, which acts on other orbitals than our DFT code's, gave the d states 1 to 9 points more of the valence edge, in one made the lowest empty state another band's, and moved the d states' centre up by up to 0.4 eV and the anion's p down by up to 0.6 in the five where those were compared, while another choice of orbitals often changes a share by 10 to 60% of itself."}, "notes": ["Our DFT code projects the states on free atoms' orbitals, made orthogonal by Löwdin's method, and our own script averages over energy, so counts and shares are approximate.", "A shell's centre is the mean energy of the middle 80% of its filled states, over all its element's atoms, and its marks are the means around their 10% and 90% points. Its count includes its share of the bonds, so a formally empty shell has one too.", "Energies are from the valence-band top, and states are counted down to −12 eV, or −17 for Tl 6s, Tl 6p, Pb 6s, Pb 6p and Cl 3p. A shell may have gaps between its marks, so its centre is a mean and needn't be a level. Weight in a distant band can pull a mark far out, and the centre too.", "The U lowers the filled states of the shell that it acts on and raises the empty ones, so these figures depend on its size.", "The shares of the highest filled and the lowest empty state are means over any states that are degenerate with them. Those within 0.3 eV can differ, since a flatter band nearby can outweigh that state.", "The rest of the states lies in shells that aren't named, such as most elements' outer s, or in no orbital, as between the atoms. Most metals' empty p shells aren't projected on, so their neighbours' counts and shares take in part of that weight.", "These states are calculated without spin–orbit coupling, which would split Pb 6p and Tl 6p.", "The remaining notes are on the crystal's structure and ground state.", "In our tests on five chlorides and bromides, the gap in r²SCAN with a U was up to 1.5 eV too narrow.", "r²SCAN+U+rVV10 can choose the wrong magnetic order, or give one to a crystal that really has none."], "caution": "The crystal's structure or ground state is in some doubt; see the notes after the results.", "structure": {"cell": {"a": 6.262, "b": 8.3, "c": 6.582, "beta": 90.28}, "sites": [["Tl", "1a", 0, 0, 0], ["Pb", "2l", 0.5, 0.2609, 0.5], ["Mn", "1b", 0, 0.5, 0], ["Cl", "2m", 0.2477, 0, 0.6481], ["Cl", "2n", 0.2236, 0.5, 0.6781], ["Cl", "4o", 0.2338, 0.2746, 0.1408]], "relaxed_in": "r²SCAN+U+rVV10 (U = 1.7 eV on Mn)", "starting_structure": "a calculated one from the Alexandria database"}, "values": {"filled_shells": {"Tl 6s": {"electrons_per_atom": 1.5, "centre_eV": -4.47, "lower_mark_eV": -7.3, "upper_mark_eV": -0.2}, "Tl 6p": {"electrons_per_atom": 1.1, "centre_eV": null, "lower_mark_eV": null, "upper_mark_eV": -2.6}, "Pb 6s": {"electrons_per_atom": 2.0, "centre_eV": -6.82, "lower_mark_eV": -8.5, "upper_mark_eV": -1.3}, "Pb 6p": {"electrons_per_atom": 1.2, "centre_eV": null, "lower_mark_eV": null, "upper_mark_eV": -2.5}, "Mn 3d": {"electrons_per_atom": 5.2, "centre_eV": -3.53, "lower_mark_eV": -4.7, "upper_mark_eV": -1.4}, "Cl 3p": {"electrons_per_atom": 5.5, "centre_eV": -2.81, "lower_mark_eV": -4.5, "upper_mark_eV": -1.5}}, "shares_within_0.3_eV_of_the_valence_band_top_percent": {"Cl 3p": 54, "Tl 6s": 39, "Pb 6p": 3, "Pb 6s": 1, "Mn 3d": 1, "the rest": 3}, "shares_within_0.3_eV_of_the_conduction_band_bottom_percent": {"Cl 3p": 51, "Tl 6s": 40, "Pb 6p": 2, "Pb 6s": 2, "Mn 3d": 1, "the rest": 3}, "shares_of_the_highest_filled_state_percent": {"Cl 3p": 56, "Tl 6s": 40, "Pb 6p": 1, "Pb 6s": 1, "the rest": 2}, "shares_of_the_lowest_empty_state_percent": {"Cl 3p": 48, "Tl 6s": 41, "Pb 6p": 4, "Mn 3d": 2, "the rest": 5}}, "ground_state": {"method": "r²SCAN+U+rVV10", "program": "our DFT code", "energy_above_hull_meV_per_atom": 102, "magnetic_order": "antiferromagnetic"}, "notes_on_the_results": {"notes": ["Part of Tl 6p lies far down, among the s bands, which pull its lower mark down to −15.3 eV, and can pull its centre too, which comes out at −6.87 eV, so neither is given as a value.", "Part of Pb 6p lies far down, among the s bands, which pull its lower mark down to −15.2 eV, and can pull its centre too, which comes out at −5.39 eV, so neither is given as a value.", "The remaining notes are on the crystal's structure and ground state.", "The electrons with a U may settle in several states, and this is the lowest that a search found in this cell."]}, "run_times": {"this_property": ["Our DFT code, r²SCAN+U+rVV10 single point with density of states (24 atoms, 80 k-points, 252-point k-mesh for the density of states, spin-polarised): 4.0 min on 16 vCPUs (Intel Xeon)."]}}